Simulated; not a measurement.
{"formula": "Ba2CuAu3Al4", "space_group": "P-4m2", "property": "orbital make-up of the electronic states", "method": {"name": "r²SCAN, with Löwdin's projections of the states", "program": "our DFT code", "known_error": "In our tests on 61 crystals, our DFT code and VASP agreed within 0.05 eV on a centre and 1 point on a share nine times in ten, but another choice of orbitals often changes a share by 10 to 60% of itself, and typically moves a centre by 0.1 eV, or by 0.3 for an early metal's d and 0.7 for a metal's p."}, "notes": ["Our DFT code projects the states on free atoms' orbitals, made orthogonal by Löwdin's method, and our own script averages over energy, so counts and shares are approximate.", "A shell's centre is the mean energy of the middle 80% of its filled states, over all its element's atoms, and its marks are the means around their 10% and 90% points. Its count includes its share of the bonds, so a formally empty shell has one too.", "Energies are from the Fermi level, and states are counted down to −12 eV, or −17 for Ba 5p and Al 3p. A shell may have gaps between its marks, so its centre is a mean and needn't be a level. Weight in a distant band can pull a mark far out, and the centre too.", "Densities of states are of both spins, and are converged to about 5%, except beside narrow peaks and in dips. Those at the Fermi level are averaged over about 0.1 eV, so beside a steep edge they take in its tail.", "The rest of the states lies in shells that aren't named, such as most elements' outer s, or in no orbital, as between the atoms. Most metals' empty p shells aren't projected on, so their neighbours' counts and shares take in part of that weight.", "The empty d shell of Ba is projected on for the shares, and not for the counts.", "The d shell of Ba is wide enough to take in part of the neighbours' states, so its weight at the Fermi level can be too high.", "These states are calculated without spin–orbit coupling, which would split Au 5d and Ba 5p."], "values": {"filled_shells": {"Ba 5p": {"electrons_per_atom": 6.0, "centre_eV": -13.34, "lower_mark_eV": -13.5, "upper_mark_eV": -12.1}, "Cu 3d": {"electrons_per_atom": 9.8, "centre_eV": -3.13, "lower_mark_eV": -3.5, "upper_mark_eV": -2.6}, "Au 5d": {"electrons_per_atom": 9.6, "centre_eV": -5.22, "lower_mark_eV": -6.1, "upper_mark_eV": -4.2}, "Al 3p": {"electrons_per_atom": 2.5, "centre_eV": -2.73, "lower_mark_eV": -7.1, "upper_mark_eV": -0.3}}, "states_at_the_fermi_level_per_eV_per_atom": 0.61, "mean_states_per_eV_per_atom_in_ranges_from_the_fermi_level": {"−1.5 to 0 eV": 0.46, "−0.3 to 0 eV": 0.58, "0 to 0.3 eV": 0.56, "0 to 1.5 eV": 0.42}, "shares_at_the_fermi_level_percent": {"Al 3p": 54, "Ba 5d": 25, "Au 5d": 5, "Cu 3d": 2, "the rest": 14}, "states_at_the_fermi_level_per_eV_per_atom_of_its_element": {"Ba 5d": 0.78, "Cu 3d": 0.12, "Au 5d": 0.093, "Al 3p": 0.83}}, "structure": {"cell": {"a": 4.607, "c": 10.498}, "sites": [["Ba", "2g", 0, 0.5, 0.246], ["Cu", "1a", 0, 0, 0], ["Au", "1b", 0.5, 0.5, 0], ["Au", "2g", 0, 0.5, 0.6268], ["Al", "1c", 0.5, 0.5, 0.5], ["Al", "1d", 0, 0, 0.5], ["Al", "2g", 0, 0.5, 0.8868]], "relaxed_in": "r²SCAN", "starting_structure": "a calculated one from the Alexandria database"}, "ground_state": {"method": "r²SCAN", "program": "our DFT code", "energy_above_hull_meV_per_atom": 77, "magnetic_order": "none"}, "notes_on_the_results": {"notes": ["Within 1.5 eV of the Fermi level the density of states, per eV and atom and averaged over about 0.1 eV, is highest (0.61) at the Fermi level. It stays above half of that from −1.53 to +1.18 eV, which reaches beyond those 1.5 eV. Within 1.5 eV of the Fermi level it is lowest (0.29) at +1.25 eV."]}, "run_times": {"this_property": ["Our DFT code, r²SCAN single point with density of states, 2 runs (10 atoms, 256 k-points, 1,372-point k-mesh for the density of states): 30 to 34 s each on 16 vCPUs (AMD EPYC).", "Of these, the runs added for the analysis of the shells (methods run: r²SCAN) used 8.0 vCPU-minutes.", "Of these, the runs added for the analysis of the Fermi level (methods run: r²SCAN) used 9.1 vCPU-minutes.", "A calculation may also rest on runs that weren't added for it."]}}